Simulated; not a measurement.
{"formula": "NaBaSbSe3", "space_group": "P2_1/c", "property": "effective masses", "method": {"name": "r²SCAN+rVV10 without spin–orbit coupling or phonons, as the bare bands' conductivity masses, averaged over each edge's carriers at 300 K", "program": "The DFT code and BoltzTraP2 26.3.1", "known_error": "In our tests against HSE06 with spin–orbit coupling, r²SCAN's mean masses were 8% off for the electrons of 12 semiconductors and 13% off for the holes of nine, which were mostly too light."}, "notes": ["A carrier's mass is the harmonic mean over directions.", "The distance to the next band is the least at one k-point, among the states within 0.1 eV of the edge.", "Spin–orbit coupling on its heavy atoms can change the masses markedly.", "Coordinates of k are in the reciprocal axes of the conventional cell.", "The remaining notes are on the crystal's structure and ground state.", "The gap in r²SCAN+rVV10 is typically 20 to 30% too narrow, by our tests."], "structure": {"cell": {"a": 6.279, "b": 14.773, "c": 8.06, "beta": 104.99}, "sites": [["Na", "4e", 0.2441, 0.2135, 0.072], ["Ba", "4e", 0.3275, 0.5806, 0.7241], ["Sb", "4e", 0.1259, 0.597, 0.1631], ["Se", "4e", 0.1981, 0.0448, 0.8587], ["Se", "4e", 0.2429, 0.7192, 0.3942], ["Se", "4e", 0.2964, 0.1193, 0.3925]], "relaxed_in": "r²SCAN+rVV10", "starting_structure": "a measured one from the Crystallography Open Database"}, "values": {"electron_mass_mₑ": 0.47, "electron_masses_by_direction_mₑ": {"at 4° from a": 0.19, "along b": 1.6, "at 4° from the normal to the ab plane": 2.7}, "electron_density_of_states_mass_mₑ": 1.1, "effective_density_of_conduction_states_at_300_K_per_cm3": 2.7e+19, "conduction_bottom_at": "zone-boundary point k = (0.5, 0, 0)", "distance_to_the_next_conduction_band_eV": 0.0, "hole_mass_mₑ": 2.2, "hole_masses_by_direction_mₑ": {"at 5° from a": 1.8, "along b": 2.1, "at 5° from the normal to the ab plane": 2.9}, "hole_density_of_states_mass_mₑ": 2.2, "effective_density_of_valence_states_at_300_K_per_cm3": 7.9e+19, "valence_top_at": "zone-boundary point k = (0.5, 0, 0)", "distance_to_the_next_valence_band_eV": 0.0}, "ground_state": {"method": "r²SCAN+rVV10", "program": "dft", "energy_above_hull_meV_per_atom": 0, "magnetic_order": "none"}, "run_times": {"this_property": ["r²SCAN+rVV10 single point with band energies, 6 runs (24 atoms, 12 k-points): from 21 s (bands at 32 k-points) to 1.7 min (bands at 320 k-points) on 16 vCPUs (AMD EPYC), summing to 7.2 min.", "BoltzTraP2, band interpolation and Boltzmann transport (24 atoms, 10 bands, 698 irreducible k-points): 32 s on 4 vCPUs (AMD EPYC).", "Together these used 1.9 vCPU-hours."]}}